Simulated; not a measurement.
{"formula": "CrN", "space_group": "P-6m2", "property": "plasma frequency and Fermi velocity", "method": {"name": "r²SCAN", "program": "The DFT code and BoltzTraP2 26.3.1", "known_error": "In our tests on 28 metals, its plasma frequencies missed the measured ones by 13% in the median and were mostly too high, most of all in the magnets Fe and FeSn, at 1.7 and 2.6 times the measured."}, "notes": ["BoltzTraP2 interpolated the bands from 1184 irreducible k-points. The sums over the Fermi surface are at 300 K, without spin–orbit coupling, averaged over magnetic domains. The plasma frequency is Drude's, unscreened. All electrons are taken to have one mean free path λ, which isn't calculated. Correlations that make electrons heavier are left out.", "These are the figures of the magnetic order that is given, and can change much with that order.", "The remaining notes are on the crystal's structure and ground state.", "r²SCAN can give a metal moments that are too large, or that the real one lacks, and can choose the wrong order."], "caution": "The crystal's structure or ground state is in some doubt; see the notes after the results.", "values": {"plasma_frequency_eV": 2.82, "rms_fermi_velocity_1e5_m_per_s": 2.67, "resistivity_times_mean_free_path_1e-16_ohm_m2": 17.1, "lowest_plasma_frequency_eV": 2.05, "highest_plasma_frequency_eV": 3.92, "resistivity_times_mean_free_path_along_best_axis_1e-16_ohm_m2": 9.5, "resistivity_times_mean_free_path_along_worst_axis_1e-16_ohm_m2": 28.5}, "structure": {"cell": {"a": 2.745, "c": 2.6}, "sites": [["Cr", "1a", 0, 0, 0], ["N", "1d", "1/3", "2/3", 0.5]], "relaxed_in": "r²SCAN", "starting_structure": "a calculated one from the Alexandria database"}, "ground_state": {"method": "r²SCAN", "program": "dft", "energy_above_hull_meV_per_atom": 333, "magnetic_order": "antiferromagnetic"}, "notes_on_the_results": {"notes": ["The plasma frequency is 2.05 eV in the ab plane and 3.92 along c, with a root mean square of 2.82.", "The resistivity times λ is 28.5 × 10⁻¹⁶ Ω m² in the ab plane and 9.50 along c, with a harmonic mean of 17.1.", "The remaining notes are on the crystal's structure and ground state.", "The crystal lies 333 meV per atom above another structure of this formula, a measured one (COD 9016422) in space group Fm-3m.", "In its magnetic order, a distortion strains the crystal by up to 0.8% and shifts atoms by up to 0.05 Å, which is averaged out in the structure that is given."]}, "run_times": {"this_property": ["r²SCAN single point with band energies, 5 runs (8 atoms, 1,372 k-points, spin-polarised): from 12 s (bands at 172 k-points) to 28 s (bands at 1,184 k-points) on 16 vCPUs (AMD EPYC), summing to 95 s.", "BoltzTraP2, band interpolation and Boltzmann transport, 3 runs (8 atoms, 8 bands): from 5 s (172 irreducible k-points) to 10 s (1,184 irreducible k-points) on 4 vCPUs (AMD EPYC), summing to 20 s.", "Together these used 27 vCPU-minutes."]}}